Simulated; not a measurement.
{"formula": "In4Se3", "space_group": "Pnnm", "property": "point defect", "of": {"defect": "N on Se's site", "site": ["Se", "4g", 0.3484, 0.0957, 0]}, "method": {"name": "r²SCAN+rVV10 supercell at one k-point, searched from several starting structures in PBEsol, corrected for its size, and set against HSE06's band edges", "program": "VASP 6.6.1, with our DFT code for the band edges and the permittivity, and pydefect 0.10.1 for the correction", "known_error": "Twenty-four acceptors' levels were 0.26 eV from measured ones on average, and mostly too deep; formation energies were 0.5 eV off for Schottky and Frenkel pairs, nearly all in halides, and a like calculation of neutral oxygen vacancies was 0.8 eV off."}, "notes": ["N₂ is taken as no richer than at 1000 K and 1 bar, and all else is at 0 K.", "Only the nearest neighbours are listed, so longer bonds may be left out."], "caution": "Some of these results are doubtful; see the notes after them.", "values": {"host_band_gap_eV": 0.6, "stable_charges": [1, -1], "transition_levels": [{"charges": "+1/-1", "above_valence_band_eV": 0.47, "below_conduction_band_eV": 0.12}], "formation_energy_with_fermi_level_at_valence_band_top_eV": {"+1": 1.28, "-1": 2.22}, "formation_energy_with_fermi_level_in_mid_gap_eV": 1.57, "growth_for_these_energies": {"favours_the_defect": "most", "chemical_potentials_from_elements_at_0_K_eV": {"N": -1.03, "Se": -1.31}, "in_equilibrium_with": ["the phases into which the crystal would decompose, in its place", "elemental In", "N₂ gas at 1000 K and 1 bar", "solid InSe from the Materials Project"]}}, "structure": {"cell": {"a": 12.369, "b": 15.302, "c": 4.099}, "sites": [["In", "4g", 0.0251, 0.1865, 0], ["In", "4g", 0.1048, 0.4253, 0], ["In", "4g", 0.1434, 0.0327, 0], ["In", "4g", 0.1607, 0.7099, 0], ["Se", "4g", 0.3432, 0.4241, 0], ["Se", "4g", 0.3484, 0.0957, 0], ["Se", "4g", 0.3609, 0.7704, 0]], "relaxed_in": "r²SCAN+rVV10", "starting_structure": "a calculated one from the Materials Project"}, "ground_state": {"method": "r²SCAN+rVV10", "program": "our DFT code", "energy_above_hull_meV_per_atom": 9, "magnetic_order": "none"}, "notes_on_the_results": {"notes": ["Charges from +1 to −1 were calculated, in a supercell of 84 atoms whose images lie 12.3 Å apart. There, at one mean-value k-point, away from Γ, VASP relaxed twelve defect structures with PBEsol, and then, with r²SCAN+rVV10, the best at each charge that the defect held. A relaxation stops, often at its first step in the second functional, once it is predicted to gain under 4 meV more in the first or 8 meV in the second, and that gain is counted. One that runs out of steps may have up to 50 meV left. The size correction (after Kumagai and Oba) uses a static permittivity of 22 to 31 by axis, from our DFT code's perturbation theory with r²SCAN. That functional gives this crystal a direct gap of only 0.44 eV, so the permittivity is a rough one, from a coarse k-mesh that avoids the points of high symmetry. Of three sites it is on the one that is lowest at a charge of −1, by 0.24 and 0.56 eV in PBEsol. Its other charges were started only there, and on another site its levels may differ.", "Aligned by the mean electrostatic potential, HSE06's valence-band top lies 0.11 eV below r²SCAN+rVV10's, and its conduction-band bottom 0.08 eV above r²SCAN+rVV10's, whose gap is 0.40 eV with the supercell's settings. Unless it is said below, a deep level stays put while those edges move, so its depth changes by that edge's shift.", "The level (+1/−1) takes more than one electron at once (negative U), and there the charge 0 lies 0.12 eV higher by a hydrogen-like estimate.", "At a charge of −1, it has 4 In at 2.17 to 2.35 Å, where Se had 3 In at 2.70 Å, and lies 0.5 Å off the site, and one In atom has moved 1.5 Å towards the defect's site. At a charge of +1, it has 4 In at 2.19 to 2.23 Å, where Se had 3 In at 2.70 Å, and lies 0.5 Å off the site, and one In atom has moved 3.1 Å off its site.", "These energies put the crystal 9 meV per atom above its competing phases of other formulas, which is within the functional's error, so it is taken as level with them, which narrows the chemical potentials' range or fixes them.", "The remaining notes are on the crystal's structure and ground state.", "In r²SCAN+rVV10, a gap as narrow as this crystal's is often half the real one, or less."]}, "run_times": {"this_property": ["Our DFT code, r²SCAN single point (28 atoms, 12 k-points): 23 s on 4 vCPUs (AMD EPYC).", "Our DFT code, r²SCAN single point (28 atoms, 60 k-points): 19 s on 16 vCPUs (AMD EPYC).", "Our DFT code, r²SCAN single point with band energies, 4 runs (28 atoms, 32 k-points): from 16 s (bands at 7 k-points) to 42 s (bands at 70 k-points) on 16 vCPUs (AMD EPYC), summing to 95 s.", "Our DFT code, r²SCAN single point with band energies (28 atoms, 24 k-points, bands at 4 k-points): 49 s on 4 vCPUs (Intel Xeon Platinum 8488C).", "Our DFT code, HSE06 single point with band energies (28 atoms, 12 k-points, bands at 3 k-points): 3.5 min on 32 vCPUs (Intel Xeon).", "Our DFT code, r²SCAN DFPT permittivity and Born charges with their ground state (28 atoms, 12 k-points): 12 min on 16 vCPUs (AMD EPYC).", "Our DFT code, r²SCAN DFPT Γ-point phonons with their ground state (28 atoms, 12 k-points): 4.1 min on one H100 GPU.", "pydefect, finite-size charge corrections, 11 runs: 2 to 3 s each on 4 vCPUs, summing to 24 s.", "Its runs, timed or not, include those on the perfect crystal, and any on an element, but not those behind its hull of competing phases."]}}